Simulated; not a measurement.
{"formula": "Sr3Au2Sn3", "space_group": "Cmcm", "property": "plasma frequency and Fermi velocity", "method": {"name": "r²SCAN", "program": "The DFT code and BoltzTraP2 26.3.1", "known_error": "In our tests on 28 metals, its plasma frequencies missed the measured ones by 13% in the median and were mostly too high, most of all in the magnets Fe and FeSn, at 1.7 and 2.6 times the measured."}, "notes": ["BoltzTraP2 interpolated the bands from 1571 irreducible k-points. The sums over the Fermi surface are at 300 K, without spin–orbit coupling. The plasma frequency is Drude's, unscreened. All electrons are taken to have one mean free path λ, which isn't calculated. Correlations that make electrons heavier are left out."], "structure": {"cell": {"a": 4.819, "b": 11.593, "c": 16.259}, "sites": [["Sr", "4c", 0, 0.1282, 0.25], ["Sr", "8f", 0, 0.4062, 0.1098], ["Au", "8f", 0, 0.3021, 0.6037], ["Sn", "4c", 0, 0.8318, 0.25], ["Sn", "8f", 0, 0.1201, 0.0354]], "relaxed_in": "r²SCAN", "starting_structure": "a calculated one from the Alexandria database"}, "values": {"plasma_frequency_eV": 3.01, "rms_fermi_velocity_1e5_m_per_s": 4.91, "resistivity_times_mean_free_path_1e-16_ohm_m2": 28.1, "lowest_plasma_frequency_eV": 2.43, "highest_plasma_frequency_eV": 3.84, "resistivity_times_mean_free_path_along_best_axis_1e-16_ohm_m2": 17.7, "resistivity_times_mean_free_path_along_worst_axis_1e-16_ohm_m2": 44.1}, "ground_state": {"method": "r²SCAN", "program": "dft", "energy_above_hull_meV_per_atom": 33, "magnetic_order": "none"}, "notes_on_the_results": {"notes": ["The plasma frequency is 3.84 eV along a, 2.55 along b and 2.43 along c, with a root mean square of 3.01. On their own k-mesh, these sums have 0.41 states per eV and atom at the Fermi level.", "The resistivity times λ is 17.7 × 10⁻¹⁶ Ω m² along a, 36.5 along b and 44.1 along c, with a harmonic mean of 28.1."]}, "run_times": {"this_property": ["r²SCAN single point with band energies, 10 runs (16 atoms, 120 k-points): from 19 s (bands at 42 k-points) to 93 s (bands at 320 k-points) on 16 vCPUs (AMD EPYC), summing to 9.8 min.", "BoltzTraP2, band interpolation and Boltzmann transport, 5 runs (16 atoms, 8 bands): from 3 s (42 irreducible k-points) to 16 s (1,571 irreducible k-points) on 4 vCPUs (AMD EPYC), summing to 31 s.", "Together these used 2.7 vCPU-hours."]}}